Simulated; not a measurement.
{"material": "amorphous SiO₂/largely crystalline HfO₂ with an oxide layer of 75% Ca and 25% P", "family": "dipole layers between amorphous silica and largely crystalline hafnia", "design": {"dopant": "P", "codopant": "Ca", "share": 75}, "added_cations_1e14_per_cm2": {"Ca": 5.44, "P": 1.81}, "method": "Learned potentials made this structure. NEP89 quenched the two films, and PET-MAD relaxed them, and then, with every mass set to 25 u, melted the middle of the stack at 5000 K, held it at 3200 K for 4.5 ps, cooled it to 1400 K in 9 ps and then to 100 K, and relaxed it. r²SCAN at 500 eV (PAW, Γ point, dipole correction) then relaxed it for up to 12 steps, towards 0.12 eV/Å. Atoms tagged 0 stayed where the potentials put them, and those tagged 2 moved as one body. The undoped stacks' and crystalline oxides' values were calculated beforehand in the DFT code, with the same PAW files. A threshold shift is the vacuum step of a blank, which is the same stack with a layer of HfO₂, less this stack's. In trials with P alone, no chain of bonds joined the silica to the hafnia in 3 of 16 cells. The shift of such a cell is that of two separate faces with the oxide between them, and not of a bonded gate stack.", "check_against_measurements": "This method missed its check: for six elements, differences between mean shifts were 0.32 V off, where 0.25 was allowed and predicting no change gives 0.44. That supports a large change's direction, and not its size. The other quantities are unchecked. No measured shift was compared for Ca. No measured shift was compared for P.", "limits": "There is no silicon channel, gate metal or fixed charge, and the layer was put at the interface by hand. The potentials have no explicit long-range electrostatics. PET-MAD's energies favour large dipoles more than r²SCAN's do, so it probably exaggerates differences between layers. The slab's free faces can set its gap. The melt's height is fixed by an assumed volume for each oxide, which the added thickness mostly repeats.", "note": "This is one small glass. Its step scatters from glass to glass by 0.6 to 1.2 V, depending on the layer, so only the mean of many is a prediction. A state's shares are as the DFT code divides it among the atoms, and another division would give other shares.", "zero_of_the_shifts": "The blank only adds HfO₂ to HfO₂, which should shift nothing, yet its vacuum step lies 0.26 ± 0.05 V from that of the stack with no layer, for an unknown cause. So the zero of these shifts is unsure by about that much, and those from the blank were mostly more negative than the measured ones.", "threshold_shift_of_all_cells_V": {"mean": -0.69, "standard_error": 0.088, "cells": 128, "mean_from_the_stack_with_no_layer": -0.425}, "r2SCAN": {"vacuum_step_hafnia_less_silica_eV": -0.583, "slab_gap_eV": 3.844, "highest_filled_state_shares": {"O": 0.94, "Si": 0.04, "Hf": 0.0, "Ca": 0.02, "P": 0.0}, "lowest_empty_state_shares": {"O": 0.6, "Si": 0.11, "Hf": 0.13, "Ca": 0.15, "P": 0.0}, "threshold_shift_V": -1.043, "largest_force_left_eV_per_angstrom": 0.053, "dopants": {"Ca": {"effective_coordination_number": 4.25, "oxygen_bond_angstrom": 2.31, "share_of_its_oxygens_on_Si": 0.72, "share_of_its_oxygens_on_Hf": 0.33}, "P": {"effective_coordination_number": 3.95, "oxygen_bond_angstrom": 1.537, "share_of_its_oxygens_on_Si": 0.25, "share_of_its_oxygens_on_Hf": 0.62}}, "Si_O_Si_bridges": 41, "oxygens_on_one_Si": 14, "O_O_bonds": 0}, "structure_from_the_learned_potentials": {"cell_angstrom": [10.5, 10.5, 29.0], "elements": "O O O Si O Si Si Si O O O O O O Si O Si Si O O O O O O Si O Si O O Si Si Si O Si O O O Si Si O O O O O O O O Si O O O Si O Si O O O O O O Si O Si O Si O Si O Si O Si O O O O O O O Hf O O O O O O Hf Hf Hf O Hf O Hf O O Hf O O O O O O O O O O Hf O O Hf O O O O Hf O Hf Hf O O O O Hf O Hf O O Hf O O O Hf Hf O O Hf Hf Hf Hf O Hf Hf O O Hf Ca Ca O O O O O O Ca P Ca O O P O O Ca Ca O", "tags": "1010001111111110011110001100010101011111001110111010111000000010011100001121121121221222111112221212112112221122111122222121122111112122222122211111111111111111111", "positions_angstrom": [[4.594, 8.887, 14.281], [4.009, 0.845, 5.736], [1.688, 2.569, 12.094], [4.506, 9.771, 5.851], [3.148, 3.468, 6.203], [2.521, 4.906, 6.8], [3.735, 5.24, 9.758], [8.246, 3.085, 8.798], [2.293, 2.466, 15.105], [10.291, 8.788, 12.323], [1.164, 5.209, 12.579], [2.437, 8.485, 12.621], [2.726, 4.226, 10.62], [8.967, 4.296, 16.454], [3.653, 3.376, 14.917], [4.399, 2.02, 8.096], [7.486, 9.611, 6.042], [5.403, 2.86, 9.179], [0.44, 1.043, 13.706], [5.379, 1.96, 10.514], [7.526, 2.044, 12.669], [7.993, 0.663, 5.901], [10.472, 0.589, 6.285], [8.596, 8.468, 5.628], [8.722, 2.638, 11.807], [9.819, 5.677, 14.365], [9.773, 7.464, 6.184], [3.448, 8.718, 5.14], [9.188, 4.302, 8.313], [0.732, 1.29, 12.132], [3.411, 1.947, 6.798], [8.473, 5.312, 15.279], [0.634, 7.739, 5.294], [2.268, 4.086, 12.151], [2.069, 1.305, 7.457], [1.526, 0.065, 11.372], [4.473, 9.995, 11.961], [8.977, 8.047, 11.629], [1.696, 1.025, 14.737], [6.73, 3.05, 8.263], [2.666, 6.396, 6.092], [0.243, 10.16, 8.681], [9.117, 8.415, 10.03], [5.12, 4.36, 9.725], [2.838, 0.21, 13.985], [9.349, 5.873, 6.111], [5.757, 9.871, 9.74], [1.242, 8.932, 11.619], [1.188, 8.256, 10.128], [8.902, 1.745, 8.179], [9.309, 6.446, 11.866], [9.834, 4.478, 6.825], [3.823, 6.506, 10.674], [10.052, 5.346, 12.798], [8.139, 3.161, 10.395], [1.863, 9.152, 6.98], [10.144, 7.732, 7.761], [6.03, 9.548, 5.269], [9.42, 3.087, 6.019], [0.948, 4.583, 6.973], [9.185, 1.55, 6.579], [3.348, 5.159, 8.157], [3.579, 9.537, 13.187], [7.209, 9.273, 7.605], [2.166, 7.961, 5.865], [9.464, 3.878, 12.498], [10.415, 8.605, 9.1], [7.536, 8.542, 12.054], [1.078, 0.036, 7.341], [4.611, 9.432, 7.448], [5.838, 8.989, 8.403], [5.655, 7.423, 8.792], [0.468, 4.286, 20.182], [0.556, 5.69, 17.959], [1.644, 4.295, 23.808], [3.429, 4.095, 13.35], [7.922, 7.651, 18.823], [4.083, 0.786, 23.858], [9.673, 0.874, 18.737], [5.808, 2.708, 18.013], [1.679, 2.548, 21.851], [3.633, 4.443, 16.142], [1.643, 0.795, 23.804], [6.896, 7.79, 23.809], [0.532, 0.727, 20.233], [5.52, 4.289, 22.335], [0.272, 4.292, 22.333], [8.189, 6.038, 23.433], [2.988, 4.299, 19.803], [7.052, 2.597, 19.658], [8.353, 10.038, 18.059], [1.7, 6.069, 19.68], [8.027, 6.688, 15.977], [4.085, 4.288, 23.859], [5.52, 0.787, 22.336], [9.333, 0.791, 23.86], [6.619, 9.27, 15.652], [1.681, 9.54, 21.85], [5.659, 5.957, 18.238], [9.336, 4.29, 23.858], [9.757, 9.014, 16.069], [3.046, 7.72, 20.072], [9.652, 2.543, 22.043], [3.03, 0.746, 19.983], [8.248, 4.493, 19.512], [8.187, 9.538, 23.434], [9.657, 9.543, 22.045], [4.404, 2.538, 22.045], [7.153, 9.593, 19.724], [8.452, 2.372, 18.115], [6.93, 6.041, 21.849], [9.655, 6.04, 22.039], [3.259, 9.469, 18.299], [4.304, 4.295, 18.271], [5.806, 7.79, 20.244], [9.841, 4.137, 18.309], [8.186, 2.54, 23.435], [4.405, 9.537, 22.042], [6.932, 9.534, 21.852], [6.895, 4.292, 23.805], [1.645, 7.789, 23.802], [4.39, 0.676, 18.419], [1.681, 6.037, 21.846], [7.972, 8.406, 16.879], [0.547, 7.784, 20.193], [4.406, 6.038, 22.042], [0.269, 0.794, 22.335], [8.286, 0.858, 20.18], [5.766, 0.847, 20.044], [5.741, 4.235, 20.167], [1.872, 9.412, 19.794], [1.963, 2.499, 19.725], [9.337, 7.788, 23.855], [5.799, 9.46, 18.311], [0.272, 7.789, 22.33], [5.524, 7.787, 22.335], [2.936, 6.037, 23.431], [2.935, 2.54, 23.434], [4.085, 7.787, 23.859], [6.968, 6.043, 19.718], [2.937, 9.536, 23.433], [6.929, 2.538, 21.852], [6.892, 0.789, 23.805], [4.44, 7.764, 18.583], [5.908, 3.61, 12.883], [3.803, 0.428, 9.963], [0.511, 2.46, 18.264], [1.656, 8.326, 16.208], [0.543, 9.713, 18.097], [3.314, 2.416, 18.129], [3.143, 6.161, 18.118], [7.299, 4.54, 14.491], [7.034, 2.803, 16.073], [5.072, 9.216, 15.754], [6.644, 0.204, 11.609], [9.813, 1.492, 11.41], [5.083, 2.688, 14.748], [0.659, 9.364, 16.575], [1.076, 0.289, 16.044], [4.634, 7.956, 16.495], [5.542, 7.758, 10.915], [1.98, 6.126, 16.213], [4.558, 0.062, 16.258]]}, "structure_after_r2SCAN": {"cell_angstrom": [10.5, 10.5, 29.0], "elements": "O O O Si O Si Si Si O O O O O O Si O Si Si O O O O O O Si O Si O O Si Si Si O Si O O O Si Si O O O O O O O O Si O O O Si O Si O O O O O O Si O Si O Si O Si O Si O Si O O O O O O O Hf O O O O O O Hf Hf Hf O Hf O Hf O O Hf O O O O O O O O O O Hf O O Hf O O O O Hf O Hf Hf O O O O Hf O Hf O O Hf O O O Hf Hf O O Hf Hf Hf Hf O Hf Hf O O Hf Ca Ca O O O O O O Ca P Ca O O P O O Ca Ca O", "tags": "1010001111111110011110001100010101011111001110111010111000000010011100001121121121221222111112221212112112221122111122222121122111112122222122211111111111111111111", "positions_angstrom": [[4.376, 8.7, 14.162], [4.009, 0.845, 5.736], [1.454, 2.452, 11.883], [4.506, 9.771, 5.851], [3.148, 3.468, 6.203], [2.521, 4.906, 6.8], [3.676, 5.171, 9.76], [8.224, 3.088, 8.784], [2.057, 2.293, 14.994], [10.17, 8.573, 12.315], [0.977, 5.111, 12.387], [2.295, 8.329, 12.552], [2.636, 4.115, 10.512], [8.636, 4.008, 16.228], [3.4, 3.22, 14.772], [4.399, 2.02, 8.096], [7.486, 9.611, 6.042], [5.392, 2.838, 9.187], [0.244, 0.916, 13.595], [5.312, 1.934, 10.52], [7.344, 1.943, 12.613], [7.993, 0.663, 5.901], [10.472, 0.589, 6.285], [8.596, 8.468, 5.628], [8.557, 2.517, 11.77], [9.656, 5.508, 14.268], [9.773, 7.464, 6.184], [3.448, 8.718, 5.14], [9.188, 4.302, 8.313], [0.524, 1.157, 12.021], [3.411, 1.947, 6.798], [8.243, 5.101, 15.086], [0.634, 7.739, 5.294], [2.06, 3.956, 12.003], [2.069, 1.305, 7.457], [1.332, -0.084, 11.324], [4.336, 9.849, 11.862], [8.85, 7.911, 11.568], [1.502, 0.842, 14.617], [6.705, 3.052, 8.25], [2.666, 6.396, 6.092], [0.243, 10.16, 8.681], [9.032, 8.413, 10.004], [5.086, 4.326, 9.769], [2.674, 0.114, 13.812], [9.349, 5.873, 6.111], [5.74, 9.875, 9.728], [1.096, 8.786, 11.584], [1.084, 8.142, 10.086], [8.902, 1.745, 8.179], [9.108, 6.284, 11.75], [9.834, 4.478, 6.825], [3.731, 6.421, 10.694], [9.88, 5.203, 12.686], [8.052, 3.154, 10.373], [1.863, 9.152, 6.98], [10.144, 7.732, 7.761], [6.03, 9.548, 5.269], [9.42, 3.087, 6.019], [0.948, 4.583, 6.973], [9.185, 1.55, 6.579], [3.348, 5.159, 8.157], [3.413, 9.403, 13.074], [7.209, 9.273, 7.605], [2.166, 7.961, 5.865], [9.365, 3.694, 12.484], [10.348, 8.608, 9.092], [7.419, 8.411, 12.02], [1.078, 0.036, 7.341], [4.611, 9.432, 7.448], [5.838, 8.989, 8.403], [5.655, 7.423, 8.792], [-0.05, 4.042, 20.017], [0.072, 5.445, 17.801], [1.115, 4.056, 23.648], [3.17, 3.94, 13.227], [7.446, 7.416, 18.664], [3.554, 0.547, 23.698], [9.167, 0.648, 18.595], [5.353, 2.519, 17.837], [1.15, 2.309, 21.692], [3.336, 4.268, 16.0], [1.114, 0.556, 23.645], [6.366, 7.55, 23.649], [0.019, 0.482, 20.078], [4.991, 4.05, 22.175], [-0.257, 4.052, 22.173], [7.66, 5.799, 23.273], [2.48, 4.071, 19.665], [6.547, 2.373, 19.496], [7.868, 9.792, 17.941], [1.202, 5.834, 19.521], [7.827, 6.453, 15.843], [3.556, 4.049, 23.699], [4.991, 0.548, 22.176], [8.804, 0.552, 23.701], [6.26, 8.987, 15.649], [1.152, 9.3, 21.691], [5.179, 5.742, 18.09], [8.807, 4.051, 23.698], [9.356, 9.005, 15.835], [2.537, 7.487, 19.921], [9.123, 2.303, 21.883], [2.52, 0.504, 19.831], [7.738, 4.272, 19.316], [7.658, 9.298, 23.274], [9.128, 9.304, 21.885], [3.875, 2.298, 21.885], [6.639, 9.363, 19.572], [7.971, 2.151, 17.957], [6.401, 5.801, 21.69], [9.126, 5.801, 21.879], [2.739, 9.231, 18.132], [3.844, 4.069, 18.158], [5.305, 7.549, 20.085], [9.37, 3.889, 18.165], [7.657, 2.3, 23.276], [3.876, 9.298, 21.883], [6.402, 9.295, 21.692], [6.366, 4.053, 23.646], [1.116, 7.549, 23.642], [3.881, 0.431, 18.282], [1.152, 5.797, 21.686], [7.698, 8.16, 16.744], [0.029, 7.551, 20.016], [3.876, 5.798, 21.882], [-0.26, 0.554, 22.175], [7.772, 0.642, 20.03], [5.254, 0.643, 19.884], [5.229, 4.006, 20.003], [1.358, 9.175, 19.636], [1.47, 2.267, 19.572], [8.808, 7.549, 23.695], [5.251, 9.243, 18.219], [-0.257, 7.55, 22.17], [4.994, 7.548, 22.176], [2.407, 5.798, 23.271], [2.406, 2.3, 23.274], [3.556, 7.548, 23.699], [6.479, 5.824, 19.566], [2.408, 9.297, 23.273], [6.4, 2.299, 21.693], [6.363, 0.549, 23.646], [3.934, 7.528, 18.437], [5.662, 3.48, 12.671], [3.766, 0.389, 9.915], [0.033, 2.214, 18.105], [1.152, 8.028, 16.079], [0.078, 9.523, 17.905], [2.842, 2.198, 17.997], [2.649, 5.918, 17.969], [7.072, 4.439, 14.213], [6.676, 2.666, 15.934], [4.712, 8.979, 15.678], [6.554, 0.057, 11.665], [9.581, 1.319, 11.33], [4.829, 2.54, 14.565], [0.276, 9.183, 16.392], [0.909, 0.033, 15.886], [4.172, 7.731, 16.352], [5.447, 7.682, 10.908], [1.499, 5.839, 16.058], [4.184, -0.166, 16.13]]}, "run_times": ["melt and quench of 2 cells with the learned potential PET-MAD, 64 runs (163 atoms): 2,156 to 5,299 s each on 4 vCPUs (AMD EPYC, Intel Xeon).", "r²SCAN relaxation, 128 runs (163 atoms): 114 to 1,486 s each on 16 vCPUs (AMD EPYC, Intel Xeon).", "HSE06 single point, 4 runs (163 atoms): 415 to 686 s each on 16 vCPUs (AMD EPYC, Intel Xeon)."]}